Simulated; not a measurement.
{"formula": "ScMo2O7F", "space_group": "P2/c", "property": "band gap under pressure", "method": {"name": "r²SCAN, from cells of slightly less and more volume with the shape and atoms relaxed, at 0 K", "program": "dft", "known_error": "In our tests of r²SCAN on nine mostly stiff crystals without moments, the gap's dE/d ln V was on average 1.0 eV from the measured one and its dE/dP 7 meV per GPa, though a soft crystal's error per GPa can be many times that."}, "notes": ["The remaining notes are on the crystal's structure and ground state.", "The gap in r²SCAN is typically 20 to 30% too narrow, by our tests."], "caution": "Some of these results are doubtful; see the notes after them.", "structure": {"cell": {"a": 4.054, "b": 6.325, "c": 11.219, "beta": 90.32}, "sites": [["Sc", "2e", 0, 0.2154, 0.25], ["Mo", "4g", 0.0908, 0.3185, 0.5927], ["O", "2e", 0, 0.5608, 0.25], ["O", "4g", 0.0018, 0.3458, 0.069], ["O", "4g", 0.0153, 0.0574, 0.6325], ["O", "4g", 0.4875, 0.3334, 0.9046], ["F", "2f", 0.5, 0.2138, 0.25]], "relaxed_in": "r²SCAN", "starting_structure": "a guess, made by putting other elements into another crystal's structure, and relaxing or resizing it with learned potentials"}, "values": {"gap_slope_with_pressure_meV_per_GPa": -29.2, "gap_slope_with_log_volume_eV": 3.28, "least_direct_gap_slope_with_log_volume_eV": -0.44, "hydrostatic_bulk_modulus_GPa": 112}, "ground_state": {"method": "r²SCAN", "program": "dft", "energy_above_hull_meV_per_atom": 0, "band_gap_eV": 2.95, "magnetic_order": "none"}, "notes_on_the_results": {"notes": ["With 2% less and more volume (steps of 0.02 in ln V), and the shape and atoms relaxed, the pressure changes by +2.39 and −2.10 GPa, which is a bulk modulus of 112 GPa. Each 1% of volume changes a by 0.47%, b by 0.29% and c by 0.24%, and the angles too.", "The r²SCAN gap changes by −67 meV when squeezed and by +64 meV when stretched, so dE/d ln V is 3.28 eV and dE/dP is −29.2 meV per GPa.", "The least direct gap changes by +10 meV when squeezed and by −8 meV when stretched, so its dE/d ln V is −0.44 eV and its dE/dP is 3.9 meV per GPa.", "A slope of under 1 eV in the volume is within the method's error, so even its sign is unsure."]}, "run_times": {"this_property": ["r²SCAN relaxation in a fixed cell, 9 runs (22 atoms, 140 k-points): from 15 s (3 steps) to 32 s (7 steps) on 16 vCPUs (AMD EPYC), summing to 3.4 min.", "r²SCAN single point with band energies, 3 runs (22 atoms, bands at 63 k-points): from 9 s to 11 s (both of those: 30 k-points) on 16 vCPUs (AMD EPYC), summing to 31 s.", "Together these used 62 vCPU-minutes."]}}